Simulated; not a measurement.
{"formula": "CdZr4(PO4)6", "space_group": "R-3", "property": "surface energy and band edges", "of": {"face": "(0 0 0 1)", "termination": "Zr, with 3 O at 0.24 Å beneath it as cut"}, "method": {"name": "r²SCAN on a slab, with HSE06 for the band edges that are marked so", "program": "dft", "known_error": "In our tests on ten faces, ionisation energies were on average 0.4 eV off in HSE06 and 0.8 in r²SCAN, and up to 1.1 and 1.7 too low (MgO), and seven faces' affinities 0.3 and 0.4 eV off on average, and up to 0.9 and 1.2; the surface energy is untested."}, "notes": ["The cut breaks 8.7 Zr–O (2.01 Å) bonds per nm², for the two new faces together.", "The slab is bare and stoichiometric. A learned potential (PET-OMat) chose its cut and starting positions, from which r²SCAN relaxed it, with its middle held. A reconstruction may have been missed.", "The remaining notes are on the crystal's structure and ground state.", "The gap in r²SCAN is typically 20 to 30% too narrow, by our tests."], "caution": "Some of these results are doubtful; see the notes after them.", "values": {"surface_energy_J_per_m2": 0.84, "ionisation_energy_eV": 7.65, "electron_affinity_eV": 3.0, "ionisation_energy_hse06_eV": 8.48, "electron_affinity_hse06_eV": 2.6, "gap_at_face_eV": 4.65, "tensile_surface_stress_averaged_over_directions_N_per_m": 2.8, "outer_atoms_move_out_from_slab_middle_A": {"Zr": -0.61}}, "structure": {"cell": {"a": 8.901, "c": 22.205}, "sites": [["Cd", "3a", 0, 0, 0], ["Zr", "6c", 0, 0, 0.1479], ["Zr", "6c", 0, 0, 0.3643], ["P", "18f", 0.0113, 0.2936, 0.7463], ["O", "18f", 0.0123, 0.1974, 0.8037], ["O", "18f", 0.0259, 0.202, 0.6909], ["O", "18f", 0.028, 0.208, 0.4133], ["O", "18f", 0.0245, 0.8379, 0.9196]], "relaxed_in": "r²SCAN", "starting_structure": "a calculated one from the Materials Project", "slab": {"atoms": 105, "thickness_A": 22.2, "surface_cell": {"a": 8.9, "b": 8.9, "gamma": 120.0}}}, "ground_state": {"method": "r²SCAN", "program": "dft", "energy_above_hull_meV_per_atom": 0, "magnetic_order": "none"}, "notes_on_the_results": {"notes": ["Relaxing moves O atoms by up to 1.6 Å, so the values are of a face that has rearranged, and may no longer end as it was cut.", "The surface energy isn't converged with thickness: a thinner slab gives 1.06 J/m²."]}, "run_times": {"this_property": ["The learned potential PET-OMat, first guess at the structure, which DFT may not use (35 atoms): 12 s on 4 vCPUs (AMD EPYC).", "The learned potential PET-OMat, screening and relaxations of candidate slabs, 5 runs: from 2.7 min (at most 128 atoms, 1 face) to 16 min (at most 128 atoms, 9 faces) on 16 vCPUs, summing to 40 min.", "r²SCAN single point, 10 runs: from 11 s (70 atoms, 4 k-points, cell with vacuum) to 4.3 min (105 atoms, 42 k-points, cell with vacuum) on 16 vCPUs, summing to 11 min.", "r²SCAN single point, 4 runs (35 atoms, 36 k-points): 36 to 71 s each on 4 vCPUs (Intel Xeon), summing to 3.7 min.", "r²SCAN relaxation in a fixed cell, 5 runs (4 k-points, cell with vacuum): from 18 s (70 atoms, 6 steps) to 94 s (105 atoms, 9 steps) on 16 vCPUs, summing to 4.0 min.", "r²SCAN single point with band energies, 2 runs (105 atoms, 9 k-points, cell with vacuum): 70 s (bands at 8 k-points) and 72 s (bands at 17 k-points) on 16 vCPUs (Intel Xeon).", "r²SCAN single point with band energies (35 atoms, 16 k-points, bands at 1 k-point): 21 s on 4 vCPUs (Intel Xeon).", "HSE06 single point with band energies (35 atoms, 16 k-points, bands at 1 k-point): 17 s on 16 vCPUs (AMD EPYC).", "HSE06 single point, 2 runs (70 atoms, 4 k-points, cell with vacuum): 50 to 80 s each on 16 vCPUs (AMD EPYC).", "Together these used 16 vCPU-hours.", "These runs were for 4 cuts of its faces together."]}}